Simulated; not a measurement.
{"formula": "Ba6As2IBr3", "space_group": "C2/m", "property": "Bader charges", "method": {"name": "r²SCAN+rVV10, with Bader's analysis of the density", "program": "our DFT code", "known_error": "In our tests on over 100 crystals, our DFT code's and VASP's mean charges of an element differed by 0.01 e in the median, and by about 0.3 e at most, in perchlorates, where our DFT code's match a calculation with all the electrons."}, "notes": ["Sites are numbered by element in the order of the structure's list, and are given only where an element's atoms differ by 0.05 e or more.", "A Bader charge is not an oxidation state: in a salt it's usually smaller, and in an alloy it also counts how the atoms share the space.", "Our own script averages the atoms' charges, and gives any maximum of the density on a bond between two like atoms of a non-metal or metalloid to those atoms.", "Electrons between the atoms, as in an electride, count as an atom's unless the density has a maximum there.", "The values leave out spin–orbit coupling."], "values": {"mean_charges_e": {"Ba": 1.27, "As": -1.94, "I": -0.96, "Br": -0.93}, "charges_of_unlike_sites_e": {"Ba1": 1.29, "Ba2": 1.28, "Ba3": 1.24}, "mean_basin_volumes_Å3": {"Ba": 30.7, "As": 46.8, "I": 49.1, "Br": 41.7}}, "structure": {"cell": {"a": 20.514, "b": 4.752, "c": 9.471, "beta": 101.7}, "sites": [["Ba", "4i", 0.1725, 0, 0.1067], ["Ba", "4i", 0.1721, 0, 0.5681], ["Ba", "4i", 0.4912, 0, 0.7341], ["As", "4i", 0.3341, 0, 0.6707], ["I", "2a", 0, 0, 0], ["Br", "2c", 0, 0, 0.5], ["Br", "4i", 0.3382, 0, 0.1665]], "relaxed_in": "r²SCAN+rVV10", "starting_structure": "a calculated one from the Alexandria database"}, "ground_state": {"method": "r²SCAN+rVV10", "program": "our DFT code", "energy_above_hull_meV_per_atom": 22, "magnetic_order": "none"}, "run_times": {"this_property": ["Our DFT code, r²SCAN+rVV10 single point with Bader charges (12 atoms, 240 k-points): 37 s on 16 vCPUs (Intel Xeon)."]}}